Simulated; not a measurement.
{"formula": "K2S3", "space_group": "Cmc2_1", "property": "Seebeck coefficient against doping and temperature", "of": {"carriers": "holes"}, "method": {"name": "Boltzmann equation at a constant relaxation time, on r²SCAN's bands with spin–orbit coupling and without rVV10", "program": "The DFT code and BoltzTraP2 26.3.1", "known_error": "In our only tests with gaps over 1 eV in r²SCAN, on three oxides and TiCoSb, whose gaps reach 2.2 eV, it fell short of all 14 measured coefficients, typically by a third."}, "notes": ["BoltzTraP2 interpolated the bands from 241 k-points that symmetry leaves distinct, and misses further points near the edges by about 1 meV.", "Each mass is that of one parabolic band with as many holes and the same conductivity or Seebeck coefficient.", "The values without an axis are for grains of all orientations side by side.", "While one sign of carrier conducts, the coefficient depends on how the relaxation time changes with energy, and not on its length. The second set of values has scattering in proportion to the density of states, which in doped crystals missed measurements by more, nearly always falling short, and sometimes had the wrong sign.", "The highest power factor is sought among the dopings of 10¹⁷ to 10²¹ per cm³ that give the coefficient the carriers' own sign, and leave the Fermi level within 0.5 eV of the gap.", "Doping only moves the Fermi level in the static crystal's bands, which is crude at 10²¹ per cm³. Phonon drag and polarons are left out, and whether the crystal can be so doped or so heated isn't calculated.", "The remaining notes are on the crystal's structure and ground state.", "The gap in r²SCAN+rVV10 is typically 20 to 30% too narrow, by our tests."], "caution": "Some of these results are doubtful; see the notes after them.", "structure": {"cell": {"a": 7.263, "b": 9.904, "c": 7.325}, "sites": [["K", "4a", 0, 0.077, 0], ["K", "4a", 0, 0.395, 0.2266], ["S", "4a", 0, 0.2956, 0.6811], ["S", "8b", 0.2298, 0.341, 0.8424]], "relaxed_in": "r²SCAN+rVV10", "starting_structure": "a measured one from the Crystallography Open Database"}, "values": {"net_doping_per_cm3": [1e+18, 1e+19, 1e+20, 1e+21], "seebeck_coefficient_microvolt_per_K": {"300 K": [695, 496, 299, 110], "600 K": [753, 555, 356, 158], "900 K": [774, 583, 385, 185]}, "seebeck_coefficient_with_scattering_by_density_of_states_microvolt_per_K": {"300 K": [653, 455, 261, 88], "600 K": [727, 528, 330, 136], "900 K": [694, 564, 366, 169]}, "seebeck_coefficient_by_axis_microvolt_per_K": {"a": {"300 K": [680, 482, 284, 91], "600 K": [739, 540, 342, 146], "900 K": [760, 577, 379, 182]}, "b": {"300 K": [711, 513, 316, 122], "600 K": [758, 560, 361, 159], "900 K": [778, 580, 382, 179]}, "c": {"300 K": [701, 503, 306, 118], "600 K": [760, 562, 364, 166], "900 K": [782, 588, 389, 189]}}, "conductivity_over_relaxation_time_1e18_per_ohm_m_s": {"300 K": [0.0076, 0.076, 0.75, 6.3], "600 K": [0.0053, 0.053, 0.53, 4.6], "900 K": [0.0039, 0.038, 0.38, 3.4]}, "conductivity_over_relaxation_time_by_axis_1e18_per_ohm_m_s": {"a": {"300 K": [0.0085, 0.085, 0.83, 6.3], "600 K": [0.0053, 0.053, 0.52, 4.3], "900 K": [0.0036, 0.036, 0.36, 3.1]}, "b": {"300 K": [0.0033, 0.033, 0.32, 3.1], "600 K": [0.0025, 0.025, 0.25, 2.2], "900 K": [0.0018, 0.018, 0.18, 1.6]}, "c": {"300 K": [0.011, 0.11, 1.1, 9.6], "600 K": [0.0082, 0.082, 0.81, 7.3], "900 K": [0.0061, 0.061, 0.6, 5.5]}}, "undoped_seebeck_coefficient_microvolt_per_K": {"900 K": -798}, "undoped_seebeck_coefficient_with_scattering_by_density_of_states_microvolt_per_K": {"900 K": -908}, "undoped_seebeck_coefficient_by_axis_microvolt_per_K": {"a": {"900 K": -894}, "b": {"900 K": -212}, "c": {"900 K": -672}}, "undoped_conductivity_over_relaxation_time_1e18_per_ohm_m_s": {"900 K": 0.00083}, "undoped_conductivity_over_relaxation_time_by_axis_1e18_per_ohm_m_s": {"a": {"900 K": 0.0016}, "b": {"900 K": 9.9e-05}, "c": {"900 K": 0.00078}}, "undoped_carriers_of_each_sign_per_cm3": {"900 K": 1.9e+16}, "fermi_level_below_the_valence_band_top_eV": {"300 K": [-0.15, -0.09, -0.03, 0.05], "600 K": [-0.36, -0.24, -0.12, 0.02], "900 K": [-0.58, -0.4, -0.22, -0.03]}, "conductivity_mass_in_electron_masses": {"300 K": [3.7, 3.7, 3.8, 4.4], "600 K": [5.3, 5.3, 5.4, 6.1], "900 K": [7.3, 7.3, 7.4, 8.3]}, "seebeck_mass_in_electron_masses": {"300 K": [4.8, 4.7, 4.7, 4.0], "600 K": [3.7, 3.7, 3.7, 3.3], "900 K": [3.1, 3.1, 3.1, 2.8]}, "highest_power_factor_over_relaxation_time_1e10_W_per_m_K2_s": {"300 K": 9.5, "600 K": 12, "900 K": 12}, "doping_at_that_power_factor_per_cm3": {"300 K": 4e+20, "600 K": 7e+20, "900 K": 9e+20}, "seebeck_coefficient_at_that_power_factor_microvolt_per_K": {"300 K": 177, "600 K": 191, "900 K": 195}, "gap_of_these_bands_eV": 1.58}, "ground_state": {"method": "r²SCAN+rVV10", "program": "dft", "energy_above_hull_meV_per_atom": 0, "magnetic_order": "none"}, "notes_on_the_results": {"notes": ["The bands have a gap of 1.58 eV, against a gap of 1.59 eV without spin–orbit coupling.", "Within 0.3 eV of their top, the valence bands have maxima at a point near k = (0.67, 0, 0) (2 valleys), at a point near k = (0.2, 0, 0.5) (2 valleys, 0.21 eV lower) and at a point near k = (0.4, 0, 0) (2 valleys, 0.22 eV lower). Here k is in the reciprocal axes of the conventional cell. Valleys with a barrier of under 15 meV between them count as one.", "At 900 K and light doping, the undoped crystal's own electrons and holes shrink the second set's values, which then hang on the gap.", "The undoped values hang on the gap, and the coefficient above all on the assumption that electrons and holes have the same relaxation time. At 900 K they hold only for a perfect crystal, since a real one's defects can outnumber so few carriers. At 900 K the coefficient can be tens of μV/K off, since the sums count no state over 18 kT from the Fermi level. At 300 and 600 K the gap is too wide for the sums to give them.", "The remaining notes are on the crystal's structure and ground state.", "Learned potentials relaxed some other structures of this formula and put them higher, and DFT didn't calculate them, so one may still be lower."]}, "run_times": {"this_property": ["r²SCAN single point, 2 runs (10 atoms): 11 s (48 k-points) and 20 s (144 k-points) on 4 vCPUs.", "r²SCAN single point with band energies, 3 runs (10 atoms, 48 k-points): from 9 s (bands at 17 k-points) to 15 s (bands at 53 k-points) on 4 vCPUs (AMD EPYC), summing to 35 s.", "r²SCAN+SOC single point with band energies, 3 runs (10 atoms, 48 k-points): from 12 s (bands at 32 k-points) to 38 s (bands at 121 k-points) on 16 vCPUs (AMD EPYC), summing to 82 s.", "BoltzTraP2, band interpolation and Boltzmann transport (10 atoms, 12 bands, 241 irreducible k-points): 4 s on 4 vCPUs (Intel Xeon).", "BoltzTraP2, band interpolation and search for valleys (10 atoms, 12 bands, 241 irreducible k-points): 2 s on 4 vCPUs (Intel Xeon).", "Together these used 27 vCPU-minutes."]}}